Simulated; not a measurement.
{"formula": "RbPb2Ta3O10", "space_group": "P4/mmm", "property": "effective masses", "method": {"name": "r²SCAN without spin–orbit coupling or phonons, as the bare bands' conductivity masses, averaged over each edge's carriers at 300 K", "program": "The DFT code and BoltzTraP2 26.3.1", "known_error": "In our tests against HSE06 with spin–orbit coupling, r²SCAN's mean masses were 8% off for the electrons of 12 semiconductors and 13% off for the holes of nine, which were mostly too light."}, "notes": ["A carrier's mass is the harmonic mean over directions.", "The distance to the next band is the least at one k-point, among the states within 0.1 eV of the edge.", "Values are capped at 50 mₑ. A heavier mass is only rough, and the interpolation's noise can make it far too light.", "The remaining notes are on the crystal's structure and ground state.", "The gap in r²SCAN is typically 20 to 30% too narrow, by our tests."], "structure": {"cell": {"a": 3.941, "c": 15.345}, "sites": [["Rb", "1a", 0, 0, 0], ["Pb", "2g", 0, 0, 0.3529], ["Ta", "1d", 0.5, 0.5, 0.5], ["Ta", "2h", 0.5, 0.5, 0.2137], ["O", "2e", 0, 0.5, 0.5], ["O", "2h", 0.5, 0.5, 0.0984], ["O", "2h", 0.5, 0.5, 0.3708], ["O", "4i", 0, 0.5, 0.2384]], "relaxed_in": "r²SCAN", "starting_structure": "a calculated one, made by putting other elements into a structure from the Materials Project or the Crystallography Open Database and relaxing it with the learned potential PET-OMat"}, "values": {"electron_mass_mₑ": 0.46, "electron_masses_by_direction_mₑ": {"in the ab plane": 0.31, "along c": "over 50"}, "electron_density_of_states_mass_mₑ": 0.89, "effective_density_of_conduction_states_at_300_K_per_cm3": 2.1e+19, "conduction_bottom_at": "Z", "distance_to_the_next_conduction_band_eV": 0.21, "hole_mass_mₑ": 0.78, "hole_masses_by_direction_mₑ": {"in the ab plane": 0.52, "along c": "over 50"}, "hole_density_of_states_mass_mₑ": 1.8, "effective_density_of_valence_states_at_300_K_per_cm3": 6.2e+19, "valence_top_at": "R", "distance_to_the_next_valence_band_eV": 0.11}, "ground_state": {"method": "r²SCAN", "program": "dft", "energy_above_hull_meV_per_atom": 26, "magnetic_order": "none"}, "notes_on_the_results": {"notes": ["Electrons, whose edge lies at Z: 0.31 mₑ in the ab plane and over 100000 along c, with a harmonic mean of 0.46. Their density-of-states mass, with all bands and valleys, is 0.89 mₑ. At the edge's own wavevector, the next band lies 0.23 eV higher. Among the states within 0.1 eV of the edge, that vertical distance falls to about 0.21 eV.", "Holes, whose edge lies at R: 0.52 mₑ in the ab plane and 150 along c, with a harmonic mean of 0.78. Their density-of-states mass, with all bands and valleys, is 1.83 mₑ. At the edge's own wavevector, the next band lies 0.17 eV lower. Among the states within 0.1 eV of the edge, that vertical distance falls to about 0.11 eV."]}, "run_times": {"this_property": ["r²SCAN single point with band energies, 2 runs (16 atoms, 36 k-points): 12 s (bands at 1 k-point) and 23 s (bands at 40 k-points) on 4 vCPUs (Intel Xeon).", "r²SCAN single point with band energies, 5 runs (16 atoms, 36 k-points): from 14 s (bands at 104 k-points) to 27 s (bands at 320 k-points) on 16 vCPUs (Intel Xeon), summing to 94 s.", "BoltzTraP2, band interpolation and Boltzmann transport (16 atoms, 5 bands, 352 irreducible k-points): 7 s on 4 vCPUs (AMD EPYC).", "Together these used 28 vCPU-minutes."]}}